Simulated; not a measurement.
{"material": "Bi₂Te₂S on SnS₂", "family": "stacked monolayers of unlike semiconductors", "design": {"first": "SnS2", "second": "Bi2Te2S"}, "what": "The band offsets of one monolayer on another. The barrier for an electron is the second sheet's conduction edge less the first's, and for a hole the first's valence edge less the second's. Where a sheet's two faces are of different elements, the one named last faces the other sheet. A polar sheet's free structure may be given either way up. No sheet's stability was tested. Structures are Cartesian, in Å.", "method": "The programs are VASP 6.6.1 (our patched build r9) and our DFT code, both without spin polarisation. Each free sheet is relaxed in r²SCAN+rVV10 in VASP, within its structure type, after a rough relaxation in PBEsol. Its band edges against the vacuum are from HSE06 in VASP, plus a shift by spin–orbit coupling. Its r²SCAN edges, which are given for comparison, are also VASP's, without the coupling. For SnS₂, the spin–orbit shift is from r²SCAN in VASP. For Bi₂Te₂S, the spin–orbit shift is the difference between HSE06's bands with and without the coupling, in our DFT code. That sheet's bands are then interpolated onto a finer k-mesh, with the help of r²SCAN's bands with the coupling, also from our DFT code. A slightly strained common cell gives the spacing, the binding and the dipole that joining makes, which is added to the offsets. The stack is relaxed in r²SCAN+rVV10 in VASP, with no dipole correction. Its binding and dipole are from single points in r²SCAN+rVV10 in our DFT code, with a dipole correction and without spin–orbit coupling. The common cell stands for a twisted or incommensurate stack, on which the spacing and binding depend. The sheets' mixing of states and screening of each other are left out, as are excitons, and an alloy is one ordered cell. The check against measurements used only VASP, with spin–orbit shifts from r²SCAN, so the steps in our DFT code are untested against measurement.", "check_against_measurements": {"summary": "No barrier for electrons was scored against a measurement in this family. Five between dichalcogenides of Mo, W or Pt were missed by 0.07 eV on average (Baranowski 2017, Li 2021, Catanzaro 2023, Zhao 2024, Zhang 2025). The one that was found for another sheet, from MoS₂ into BN, is converted from two measurements for holes that disagree (Xing 2020, Huberich 2026), and the calculation is 1.3 eV under their mean. The barrier for holes failed its check, mostly through doubtful measurements that it missed by up to 2.8 eV, as from WSe₂ into SnS₂ (Zribi 2019). It was 0.4 to 0.5 eV too small into BN from three dichalcogenides (Ulstrup 2019, Sushko 2020, Magorrian 2022), and 0.4 too large from MoSe₂ into PbI₂ (Xiao 2020). From WS₂ into GaS it is 0.97 eV, against 0.58 for stoichiometric GaS and 0.92 for a sulphur-poor film (Lu 2021). The least change below is a guess from those misses. No binding energy was checked.", "properties": {"barrier for electrons": {"bar": "unchecked", "least_change_taken_as_resolved": "0.6 eV"}}, "failed": {"barrier for holes": "an error in a change of 1.12 eV, against a bar of 0.35 and 1.07 for predicting no change, mostly through three doubtful measurements among nine"}}, "caution": "Some of these results are doubtful; see the notes after them.", "first": {"name": "SnS2", "formula": "SnS2", "structure_type": "octahedra, like CdI₂", "edges_against_the_facing_vacuum_eV": {"r2SCAN": {"valence": -7.094, "conduction": -5.125}, "HSE06": {"valence": -7.396, "conduction": -4.936}, "HSE06_with_spin_orbit_shift": {"valence": -7.391, "conduction": -4.934}}, "edges_in_this_cell's_zone": ["0.28 Å⁻¹ from Γ", "M"], "gap_eV": 2.457, "least_direct_gap_eV": 2.74, "vacuum_rise_from_far_to_facing_side_eV": 0.0, "before_relaxing": {"symbols": ["S", "Sn", "S"], "cell": [[3.4892, 0.0, 0.0], [-1.7446, 3.021736, 0.0], [0.0, 0.0, 16.753491]], "positions": [[-0.0, 2.014491, 7.0], [0.0, 0.0, 8.376745], [1.7446, 1.007245, 9.753491]]}, "relaxed": {"symbols": ["S", "Sn", "S"], "cell": [[3.656027, 0.0, 0.0], [-1.828014, 3.166213, 0.0], [0.0, 0.0, 16.933342]], "positions": [[-0.0, 2.110808, 7.0], [-0.0, 0.0, 8.466671], [1.828014, 1.055404, 9.933342]]}}, "second": {"name": "Bi2Te2S", "formula": "Bi2Te2S", "structure_type": "five planes, like Bi₂Te₃", "edges_against_the_facing_vacuum_eV": {"r2SCAN": {"valence": -5.664, "conduction": -4.424}, "HSE06": {"valence": -5.842, "conduction": -4.404}, "HSE06_with_spin_orbit_shift": {"valence": -5.607, "conduction": -5.032}}, "edges_in_this_cell's_zone": ["0.12 Å⁻¹ from Γ", "Γ"], "gap_eV": 0.576, "least_direct_gap_eV": 0.724, "vacuum_rise_from_far_to_facing_side_eV": 0.0, "before_relaxing": {"symbols": ["Te", "Bi", "S", "Bi", "Te"], "cell": [[4.5, 0.0, 0.0], [-2.25, 3.897114, 0.0], [0.0, 0.0, 18.231097]], "positions": [[0.0, 0.0, 7.0], [0.0, 2.598076, 8.5], [2.25, 1.299038, 9.115549], [0.0, 0.0, 9.731097], [0.0, 2.598076, 11.231097]]}, "relaxed": {"symbols": ["Te", "Bi", "S", "Bi", "Te"], "cell": [[4.242655, 0.0, 0.0], [-2.121328, 3.674247, 0.0], [0.0, 0.0, 21.050007]], "positions": [[0.0, 0.0, 7.0], [0.0, 2.449498, 8.779352], [2.121328, 1.224749, 10.525004], [-0.0, 0.0, 12.270655], [0.0, 2.449498, 14.050007]]}}, "alignment": "type I, with both carriers lowest in Bi₂Te₂S", "barriers_from_first_into_second_eV": {"electron": -0.17, "hole": -1.711}, "stack": {"principal_strains": [[0.0025, 0.0025], [-0.0025, -0.0025]], "spacing_A": 3.557, "rigid_binding_meV_per_A2": 12.59, "rise_of_second_sheet_by_the_dipole_eV": -0.072, "before_relaxing": {"symbols": ["S", "Sn", "S", "S", "Sn", "S", "S", "Sn", "S", "S", "Sn", "S", "Te", "Bi", "S", "Bi", "Te", "Te", "Bi", "S", "Bi", "Te", "Te", "Bi", "S", "Bi", "Te"], "cell": [[7.330296, 0.0, 0.0], [-3.665149, 6.348224, 0.0], [0.0, 0.0, 27.475349]], "positions": [[0.0, 2.116074, 7.0], [0.0, 0.0, 8.466671], [1.832575, 1.058037, 9.933342], [-1.832574, 5.290186, 7.0], [-1.832574, 3.174112, 8.466671], [0.0, 4.232149, 9.933342], [3.665148, 2.116074, 7.0], [3.665148, 0.0, 8.466671], [5.497723, 1.058037, 9.933342], [1.832574, 5.290186, 7.0], [1.832574, 3.174112, 8.466671], [3.665148, 4.232149, 9.933342], [3.975148, 2.286075, 20.475349], [2.753432, 0.17, 18.695997], [1.531715, 2.286075, 16.950345], [3.975148, 2.286075, 15.204694], [2.753432, 0.17, 13.425342], [0.31, 4.402149, 20.475349], [-0.911717, 2.286075, 18.695997], [-2.133433, 4.40215, 16.950345], [0.31, 4.402149, 15.204694], [-0.911717, 2.286075, 13.425342], [0.31, 0.17, 20.475349], [2.753431, 4.40215, 18.695997], [5.196864, 0.17, 16.950345], [0.31, 0.17, 15.204694], [2.753431, 4.40215, 13.425342]]}, "relaxed": {"symbols": ["S", "Sn", "S", "S", "Sn", "S", "S", "Sn", "S", "S", "Sn", "S", "Te", "Bi", "S", "Bi", "Te", "Te", "Bi", "S", "Bi", "Te", "Te", "Bi", "S", "Bi", "Te"], "cell": [[7.330296, 0.0, 0.0], [-3.665149, 6.348224, 0.0], [0.0, 0.0, 27.547816]], "positions": [[-0.002676, 2.116891, 7.000059], [-7e-05, 0.000646, 8.463259], [1.826741, 1.064064, 9.930068], [-1.830633, 5.292109, 7.0], [-1.831995, 3.174255, 8.46507], [0.0018, 4.233492, 9.937148], [3.664678, 2.115253, 7.0003], [3.665712, -0.000538, 8.466025], [5.494255, 1.052076, 9.932912], [1.833644, 5.288333, 7.000191], [1.831585, 3.173913, 8.464664], [3.674125, 4.230672, 9.925511], [3.975037, 2.286024, 20.547088], [2.753241, 0.170367, 18.764935], [1.532773, 2.283759, 17.018629], [3.974989, 2.28507, 15.274616], [2.757894, 0.164975, 13.487271], [0.309879, 4.402205, 20.547816], [-0.911921, 2.285987, 18.764449], [-2.137077, 4.402099, 17.019153], [0.310345, 4.402896, 15.272136], [-0.908631, 2.28965, 13.485037], [0.310328, 0.170019, 20.547224], [2.753905, 4.401993, 18.764057], [5.198413, 0.172394, 17.019079], [0.309577, 0.170183, 15.274033], [2.745556, 4.403452, 13.492015]]}}, "notes_on_the_results": {"warnings": ["One barrier is too near zero for this method to settle the type of alignment."]}, "run_times": ["HSE06 bands of a free sheet in our DFT code, on 12×12 k-points (5 atoms): 15 s on 16 vCPUs (AMD EPYC).", "HSE06 bands of a free sheet with spin–orbit coupling in our DFT code, on 12×12 k-points (5 atoms): 1,096 s on 16 vCPUs (Intel Xeon).", "r²SCAN bands of a free sheet with spin–orbit coupling in our DFT code, on 24×24 k-points (5 atoms): 25 s on 16 vCPUs (Intel Xeon).", "single point in r²SCAN+rVV10, in our DFT code, 3 runs (12 to 27 atoms): 9 to 25 s each on 8 vCPUs (AMD EPYC)."]}